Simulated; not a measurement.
{"film": "amorphous InGaZnO₄ of low density (5.24 g/cm³)", "defect": "one added H", "series": "Added H atoms in amorphous InGaZnO₄ of low density (5.24 g/cm³), from site to site", "method": "Plane-wave PAW DFT in our DFT code, at the one k-point (¼, ¼, ¼) and at the film's own fixed lattice. r²SCAN found the structures, with the middle of a smooth cutoff at 330 eV in the searches and then at 540 eV. HSE06, DD-PBE0 and HISS are single points at those structures, at 510 eV. DD-PBE0 has 1/ε∞ = 0.307 of exact exchange, by the film's calculated ε∞, and HISS is a double range-separated hybrid. An even number of electrons was relaxed without spin, and then tested for a lower magnetic state in r²SCAN, but in the hybrids only at saddles with a narrow gap. \"HSE06, relaxed\" is no single point, but has each structure converged again in HSE06. At each charge DFT relaxed starting structures about the site, and for a full shell that stayed there a learned potential proposed more. The lowest form at the site was taken, which needn't be the lowest in the cell. Where hops were searched, it then settled, step by step, into any lower minimum that it reaches with its electrons kept, either over less than 0.2 eV or, if that minimum is no hop away, by a way no higher than its lowest hop. Values are for the settled form unless they say otherwise. H was searched throughout one sphere, of radius 3.5 Å about an O, so its forms lie at different places. At +1 it's a hydroxyl. At −1 it was searched as H⁻ on metal, and separately as a hydroxyl beside two electrons that metals trap within 4.2 Å of the H, and a level takes the lower of those in each method unless it says otherwise. That second search mostly began by drawing two metals together as the O between them made way. It had no learned potential, hops or settling, so how fast its form arises is unknown, and charge 0 wasn't started from it. A hop moves an O or H by over 1.5 Å to another site, or changes what an H is bonded to. It keeps any trapped electrons at every minimum and saddle on its way, and in r²SCAN has a barrier back of at least 0.15 eV. Its barrier is r²SCAN's highest saddle over the start, with no zero-point energy or correction for images. Where it has several, those within 0.1 eV of that one were tested too, and some lower ones, as where its prefactor is large. Its rate adds the waiting time over any of them that lengthens the wait by a quarter or more in some method. An untested one may still be the slowest. A rate is along that one way, and counts no time in any minimum but the start. A hop's end may fall further. A single hop may be undone, so these aren't the activation energies of diffusion. Climbing-image nudged elastic bands (NEBs) ran towards the likeliest neighbouring minima. A saddle was sought at each hump, and any that converged was relaxed down both sides, until saddles, or NEBs with no hump, joined the two ends, or a few rounds had run. The lowest hops found are given, with each sort of end in turn. Rates are from harmonic transition-state theory with quantum modes and no thermal expansion, times Skodje and Truhlar's tunnelling factor for a parabolic barrier. A prefactor is one saddle's rate divided by exp(−barrier/kT), so it includes the zero-point energy, which the barrier leaves out. Every method's rate has r²SCAN's prefactor, in which any other mode within 15 cm⁻¹ of zero counts as 15. The modes are the whole cell's, at the lower cutoff. Structures and charges are r²SCAN's. In, Ga and Zn count as bonded to O within 2.65, 2.35 and 2.5 Å, and to H within 2.45, 2.2 and 2.25. A bond to O is broken or made if it passes that by 0.15 Å on both sides. Coordinates are in Å from the O, the vacant site, the H or the middle of two H.", "film's_making": "The film is modelled by 8 cubic, periodic and stoichiometric cells of 168 atoms, with no surface and no hydrogen of their own. A learned potential cooled each from a melt, at 10 K/ps from 1,900 to 700 K, in a swollen box that it then released, which left it less dense, with wider voids. r²SCAN relaxed the cells to zero pressure, though a cube keeps a shear stress of about 1 GPa, and aged them: it put a vacancy (neutral, and +2) or a proton at each O, or a hydride beside each metal atom, relaxed, undid that and relaxed again, and kept any form that was over 0.04 eV lower with no O–O or metal–metal bond. A wider search can still find lower ones. A sputtered or ALD film isn't made so, and its structure may differ.", "known_errors": "At 34 sites r²SCAN's search was repeated with twice the effort and another seed. Of their 50 lowest barriers, 37 stayed within 0.05 eV. The rest moved by a median of 24%, and three several-fold, mostly as the defect began in another form. At the full cutoff and with opposite finite differences, 12 hops' r²SCAN prefactors moved by 0.08 of a decade (root mean square; 20%), but the harmonic approximation itself wasn't tested. Converged again in cells eight times as large, in r²SCAN at the lower cutoff, 61 barriers moved by 0.10 eV (root mean square; 12% of their mean), and most where the defect rearranges the film widely. Nine more had saddles whose filled level lay over r²SCAN's conduction edge or within 0.3 eV of it, and at least four of those ionised. Even with their electrons kept at the defect, the nine fell by 25% on average (17% in HSE06 at those structures), and two by over 75%. At the same structures, 31 r²SCAN barriers differed in VASP by 0.05 eV (root mean square; 6%). Against the RPA at the same structures, 36 barriers of defects with H were on average 12% lower in r²SCAN, and 7 to 8% in HSE06 and DD-PBE0, while HISS's scattered by 12%. For 24 of bare vacancies, the root mean square difference was 5% in HSE06 and DD-PBE0, 10% in r²SCAN and 14% in HISS. ", "lab_check": "We found no measurement of single hops in a film, or of H⁻'s, so only H⁺'s long-range diffusion was tested. For H⁺ in crystalline In₂O₃, HSE06's diffusivity at 450 °C was 6 times the measured one, within our bar of 30 times, but its activation energy was 44% (0.21 eV) too high, which misses our bar of 25%. In amorphous InGaZnO₄, HSE06's diffusivity (a geometric mean of eight cells) was off from four measured ones by a factor of 12 (from the logarithms' root mean square), within the bar of 30, being about 12 times too low at 100 °C and 19 times too high at 400. Its activation energy was 54% (0.44 eV) over the slope through those four, which misses the bar of 25%, and the other methods' were 46 to 68% over. The search was widened after the first comparison, in which HSE06 had a factor of 14 and 61%. The four are from one study, by way of a later paper's figure, of films rich in H whose ratio we took to be 1:1:1, and don't lie on one line: deuterium's slope up to 200 °C is 0.89 eV, and H's from 300 °C is 1.29. In crystalline ZnO, where we set no bar as measured slopes disagree, HSE06's diffusivity at 300 °C was about 85 times two measured ones, which traps may lower. Models of films' anneals and transistors' drift that were built on like calculations have missed their tests against measurements.", "cell": {"atoms": "In24 Ga24 Zn24 O96", "side_Å": 13.43, "film's_density_g/cm³": 5.24}, "site": "cell 7, site 102, an O that was chosen at random, apart from its cell's others", "charges": [{"charge": "+1", "start": {"hydrogen_is": "a hydroxyl", "hydrogen": [{"nearest_O_Å": 0.996, "next_O_Å": 1.6, "between_those_O_Å": 2.59, "nearest_O's_metals": "In at 2.02 Å (4 O), In at 2.12 Å (5 O)", "Bader_charge_e": 0.62}]}, "search": "14 relaxations at neighbouring places, 37 NEBs and 41 saddles", "hops": [{"hop": "the proton moves to another O", "saddles_on_the_way": 2, "at_the_highest": "H turns on its O", "H_moves_Å": [2.78], "film's_change": {"furthest_move": "Zn by 1.09 Å", "move_over_0.5_Å": "3 Zn and 2 O", "bonds_broken": "3 Zn–O", "bonds_made": "3 Zn–O"}, "saddle": {"its_unstable_mode_moves_most": "H", "hydrogen": [{"nearest_O_Å": 0.961, "next_O_Å": 2.33, "between_those_O_Å": 2.91, "nearest_O's_metals": "In at 2.12 Å (5 O), In at 2.13 Å (5 O)", "Bader_charge_e": 0.57}], "atoms_within_3.5_Å_of_the_moving_H_xyz": "H 0.00 0.00 0.00; O -0.86 0.42 -0.13; O 0.68 -0.47 2.18; Zn 0.23 -2.09 1.20; O 0.43 -2.58 -0.54; Zn 0.93 -1.49 -2.02; O 2.67 0.10 -0.19; In -2.63 -0.62 -0.65; In -1.83 1.58 1.37; In 2.11 0.86 1.64; O 0.64 0.22 -2.77; In 2.44 1.07 -2.15", "imaginary_wavenumber_cm⁻¹": 205}, "end": {"hydrogen_is": "a hydroxyl", "hydrogen": [{"nearest_O_Å": 0.992, "next_O_Å": 1.82, "between_those_O_Å": 2.78, "nearest_O's_metals": "In at 2.14 Å (5 O), In at 2.19 Å (5 O), Zn at 2.30 Å (4 O)", "Bader_charge_e": 0.62}]}, "end_over_the_start_eV": {"r²SCAN": -0.11, "HSE06": -0.05, "DD-PBE0": -0.02, "HISS": 0.0, "HSE06, relaxed": -0.05}, "barrier_eV": {"r²SCAN": 0.44, "HSE06": 0.48, "DD-PBE0": 0.49, "HISS": 0.47, "HSE06, relaxed": 0.49}, "barrier's_range_across_methods": {"eV": 0.06, "percent_of_their_mean": 12}, "zero-point_change_eV": -0.02, "other_saddles_that_slow_it": [{"over_r²SCAN's_highest_eV": {"r²SCAN": -0.02, "HSE06": -0.04, "DD-PBE0": -0.03, "HISS": -0.02}, "imaginary_wavenumber_cm⁻¹": 39, "zero-point_change_eV": -0.01, "prefactor_THz": {"100 °C": 9.6, "250 °C": 9.2, "400 °C": 9.0}}], "rates": {"100 °C": {"prefactor_THz": 16.0, "log10_of_the_rate_per_second": {"r²SCAN": 7.0, "HSE06": 6.5, "DD-PBE0": 6.4, "HISS": 6.5, "HSE06, relaxed": 6.5}, "range_in_decades": 0.6, "H's_rate_over_D's": 1.2}, "250 °C": {"prefactor_THz": 17.0, "log10_of_the_rate_per_second": {"r²SCAN": 8.7, "HSE06": 8.4, "DD-PBE0": 8.2, "HISS": 8.3, "HSE06, relaxed": 8.3}, "range_in_decades": 0.4, "H's_rate_over_D's": 1.1}, "400 °C": {"prefactor_THz": 18.0, "log10_of_the_rate_per_second": {"r²SCAN": 9.6, "HSE06": 9.4, "DD-PBE0": 9.3, "HISS": 9.3, "HSE06, relaxed": 9.3}, "range_in_decades": 0.3, "H's_rate_over_D's": 1.1}}, "notes": ["Its rates, and H's over D's (in r²SCAN), count the other saddle given too, while the barrier and the prefactor beside them are those of r²SCAN's highest alone. A height over it is from single points at both saddles, as the search left them, with spin tested only at a narrow gap. Relaxed HSE06 takes HSE06's."]}, {"hop": "the proton moves to another O", "saddles_on_the_way": 1, "H_moves_Å": [3.38], "film's_change": {"furthest_move": "Zn by 0.86 Å", "move_over_0.5_Å": "1 Zn and 2 O", "bonds_broken": "1 In–O and 1 Zn–O", "bonds_made": "1 Zn–O"}, "saddle": {"its_unstable_mode_moves_most": "H", "hydrogen": [{"nearest_O_Å": 1.16, "next_O_Å": 1.26, "between_those_O_Å": 2.41, "nearest_O's_metals": "In at 2.06 Å (4 O), In at 2.12 Å (4 O), Zn at 2.16 Å (4 O)", "Bader_charge_e": 0.62}], "atoms_within_3.5_Å_of_the_moving_H_xyz": "H 0.00 0.00 0.00; O -0.78 0.75 -0.41; O 0.77 -0.70 0.71; In -1.80 0.17 1.36; Zn 2.31 0.36 0.28; In 0.08 2.41 -1.28; O 1.67 2.22 0.25; Zn -2.23 -0.19 -1.71; Ga 0.79 -1.65 2.28; O -2.79 -0.97 -0.03; O -1.03 -1.21 2.73", "imaginary_wavenumber_cm⁻¹": 568}, "end": {"hydrogen_is": "a hydroxyl", "hydrogen": [{"nearest_O_Å": 0.968, "next_O_Å": 2.08, "between_those_O_Å": 2.8, "nearest_O's_metals": "Ga at 1.87 Å (4 O), Zn at 1.97 Å (4 O)", "Bader_charge_e": 0.61}]}, "end_over_the_start_eV": {"r²SCAN": 0.53, "HSE06": 0.53, "DD-PBE0": 0.56, "HISS": 0.59}, "barrier_eV": {"r²SCAN": 0.8, "HSE06": 0.83, "DD-PBE0": 0.88, "HISS": 0.96, "HSE06, relaxed": 0.83}, "barrier's_range_across_methods": {"eV": 0.16, "percent_of_their_mean": 19}, "zero-point_change_eV": -0.12, "rates": {"100 °C": {"prefactor_THz": 380.0, "log10_of_the_rate_per_second": {"r²SCAN": 3.8, "HSE06": 3.4, "DD-PBE0": 2.7, "HISS": 1.7, "HSE06, relaxed": 3.4}, "range_in_decades": 2.1, "H's_rate_over_D's": 3.3}, "250 °C": {"prefactor_THz": 140.0, "log10_of_the_rate_per_second": {"r²SCAN": 6.5, "HSE06": 6.2, "DD-PBE0": 5.7, "HISS": 4.9, "HSE06, relaxed": 6.1}, "range_in_decades": 1.5, "H's_rate_over_D's": 2.4}, "400 °C": {"prefactor_THz": 84.0, "log10_of_the_rate_per_second": {"r²SCAN": 8.0, "HSE06": 7.7, "DD-PBE0": 7.3, "HISS": 6.8, "HSE06, relaxed": 7.7}, "range_in_decades": 1.2, "H's_rate_over_D's": 2.0}}, "notes": ["At the end, relaxing in HSE06 led to another structure, with a move of 0.6 Å, so that has no value."]}, {"hop": "the proton moves to another O", "saddles_on_the_way": 2, "at_the_highest": "a rearrangement on the way", "H_moves_Å": [3.45], "film's_change": {"furthest_move": "Zn by 0.94 Å", "move_over_0.5_Å": "1 Zn", "bonds_broken": "1 Zn–O", "bonds_made": "1 Zn–O"}, "saddle": {"its_unstable_mode_moves_most": "O", "hydrogen": [{"nearest_O_Å": 0.977, "next_O_Å": 2.14, "between_those_O_Å": 3.02, "nearest_O's_metals": "Ga at 1.90 Å (4 O), Zn at 2.28 Å (4 O), In at 2.36 Å (5 O)", "Bader_charge_e": 0.6}], "moving_O's_metals": "In at 1.98 Å (4 O), In at 2.05 Å (5 O)", "atoms_within_3.5_Å_of_the_moving_O_xyz": "O 0.00 0.00 0.00; In 1.43 0.66 -1.19; In -0.01 -1.54 1.36; H 0.67 2.20 1.03; O -1.47 -0.20 -2.39; O -0.93 2.63 -0.32; Zn -1.15 -1.97 -1.67; O -1.23 -0.45 2.63; In -2.29 1.33 -1.26; O -1.17 -2.73 0.06; O 3.07 0.52 0.35; O 2.01 -2.25 1.08; O 1.13 2.36 1.88; Zn -0.49 1.25 3.03; O 1.73 2.74 -1.15", "imaginary_wavenumber_cm⁻¹": 78}, "end": {"hydrogen_is": "a hydroxyl", "hydrogen": [{"nearest_O_Å": 0.975, "next_O_Å": 2.06, "between_those_O_Å": 2.97, "nearest_O's_metals": "Ga at 1.90 Å (4 O), Zn at 2.26 Å (4 O), In at 2.37 Å (5 O)", "Bader_charge_e": 0.6}]}, "end_over_the_start_eV": {"r²SCAN": 0.63, "HSE06": 0.66, "DD-PBE0": 0.68, "HISS": 0.7, "HSE06, relaxed": 0.67}, "barrier_eV": {"r²SCAN": 0.81, "HSE06": 0.9, "DD-PBE0": 0.95, "HISS": 1.0, "HSE06, relaxed": 0.9}, "barrier's_range_across_methods": {"eV": 0.19, "percent_of_their_mean": 21}, "zero-point_change_eV": -0.02, "rates": {"100 °C": {"prefactor_THz": 32.0, "log10_of_the_rate_per_second": {"r²SCAN": 2.5, "HSE06": 1.3, "DD-PBE0": 0.7, "HISS": 0.0, "HSE06, relaxed": 1.3}, "range_in_decades": 2.5, "H's_rate_over_D's": 0.9}, "250 °C": {"prefactor_THz": 34.0, "log10_of_the_rate_per_second": {"r²SCAN": 5.7, "HSE06": 4.9, "DD-PBE0": 4.4, "HISS": 3.9, "HSE06, relaxed": 4.8}, "range_in_decades": 1.8, "H's_rate_over_D's": 0.9}, "400 °C": {"prefactor_THz": 36.0, "log10_of_the_rate_per_second": {"r²SCAN": 7.5, "HSE06": 6.8, "DD-PBE0": 6.5, "HISS": 6.1, "HSE06, relaxed": 6.8}, "range_in_decades": 1.4, "H's_rate_over_D's": 0.9}}}]}, {"charge": "−1", "start": {"hydrogen_is": "H on metal", "hydrogen": [{"nearest_O_Å": 2.65, "its_metals": "Zn at 1.69 Å (3 O), Zn at 1.81 Å (4 O)", "Bader_charge_e": -0.44}]}, "search": "42 relaxations at neighbouring places, 19 NEBs and 22 saddles", "ionising": "It can give electrons to the conduction band, as it becomes a hydroxyl. In r²SCAN the lowest such way found has its top 1.58 eV over the start. That is only an upper bound, and has no rate, since the band lies well over its true edge at this k-point.", "hops": [{"hop": "H moves among the metals", "saddles_on_the_way": 1, "H_moves_Å": [2.27], "film's_change": {"furthest_move": "Zn by 1.51 Å", "move_over_0.5_Å": "3 Zn and 2 O", "bonds_broken": "1 Zn–O"}, "saddle": {"its_unstable_mode_moves_most": "Zn", "hydrogen": [{"nearest_O_Å": 2.815, "its_metals": "Zn at 1.60 Å (3 O)", "Bader_charge_e": -0.41}], "atoms_within_3.5_Å_of_the_moving_H_xyz": "H 0.00 0.00 0.00; Zn -0.80 1.35 -0.28; Zn 0.40 -1.53 -1.99; O -0.54 1.44 -2.36; O 2.31 1.60 -0.82; O -2.76 1.14 -0.23; Ga 1.31 1.58 -2.44; O -1.42 -1.49 -2.46; In -3.01 -0.77 -1.10; O -2.30 -2.38 0.10; O -0.40 3.34 0.15; O 1.60 -0.26 -2.97", "imaginary_wavenumber_cm⁻¹": 108}, "end": {"hydrogen_is": "H on metal", "hydrogen": [{"nearest_O_Å": 2.742, "its_metals": "Zn at 1.72 Å (3 O), Zn at 1.75 Å (3 O)", "Bader_charge_e": -0.43}]}, "end_over_the_start_eV": {"r²SCAN": 0.29, "HSE06": 0.22, "DD-PBE0": 0.22, "HISS": 0.2}, "barrier_eV": {"r²SCAN": 0.47, "HSE06": 0.42, "DD-PBE0": 0.42, "HISS": 0.38}, "barrier's_range_across_methods": {"eV": 0.08, "percent_of_their_mean": 20}, "zero-point_change_eV": 0.01, "rates": {"100 °C": {"prefactor_THz": 4.6, "log10_of_the_rate_per_second": {"r²SCAN": 6.4, "HSE06": 6.9, "DD-PBE0": 7.0, "HISS": 7.5}, "range_in_decades": 1.1, "H's_rate_over_D's": 1.1}, "250 °C": {"prefactor_THz": 5.1, "log10_of_the_rate_per_second": {"r²SCAN": 8.2, "HSE06": 8.6, "DD-PBE0": 8.7, "HISS": 9.0}, "range_in_decades": 0.8, "H's_rate_over_D's": 1.0}, "400 °C": {"prefactor_THz": 5.4, "log10_of_the_rate_per_second": {"r²SCAN": 9.2, "HSE06": 9.6, "DD-PBE0": 9.6, "HISS": 9.9}, "range_in_decades": 0.6, "H's_rate_over_D's": 1.0}}, "notes": ["At the end, relaxing in HSE06 led to another structure, with a move of 0.6 Å, so that has no value."]}, {"hop": "H moves among the metals", "saddles_on_the_way": 2, "H_moves_Å": [2.92], "film's_change": {"furthest_move": "O by 1.74 Å", "move_over_0.5_Å": "5 O, 4 Zn and 1 In", "bonds_broken": "2 In–O and 2 Zn–O", "bonds_made": "2 In–O and 3 Zn–O"}, "saddle": {"its_unstable_mode_moves_most": "H", "hydrogen": [{"nearest_O_Å": 2.516, "its_metals": "Zn at 1.75 Å (3 O), In at 1.80 Å (3 O)", "Bader_charge_e": -0.44}], "atoms_within_3.5_Å_of_the_moving_H_xyz": "H 0.00 0.00 0.00; Zn 0.76 -0.94 1.27; In -1.39 1.01 -0.55; O 1.34 0.75 1.99; O 2.46 -0.11 -0.59; O -0.80 0.39 -2.47; O -0.77 -1.86 1.89; In 1.53 0.24 -2.44; O -2.90 0.14 0.47; In 2.34 1.80 0.41; O 1.73 2.22 -1.59; O -1.04 3.05 -0.53; O 2.26 -2.20 1.27; Ga 0.36 2.12 2.75", "imaginary_wavenumber_cm⁻¹": 32}, "end": {"hydrogen_is": "H on metal", "hydrogen": [{"nearest_O_Å": 2.343, "its_metals": "In at 1.77 Å (3 O), Zn at 1.86 Å (4 O)", "Bader_charge_e": -0.45}]}, "end_over_the_start_eV": {"r²SCAN": 0.65, "HSE06": 0.75, "DD-PBE0": 0.76, "HISS": 0.79}, "barrier_eV": {"r²SCAN": 0.81, "HSE06": 0.86, "DD-PBE0": 0.86, "HISS": 0.83}, "barrier's_range_across_methods": {"eV": 0.05, "percent_of_their_mean": 6}, "zero-point_change_eV": 0.01, "rates": {"100 °C": {"prefactor_THz": 6.2, "log10_of_the_rate_per_second": {"r²SCAN": 1.9, "HSE06": 1.1, "DD-PBE0": 1.2, "HISS": 1.6}, "range_in_decades": 0.7, "H's_rate_over_D's": 0.9}, "250 °C": {"prefactor_THz": 7.9, "log10_of_the_rate_per_second": {"r²SCAN": 5.1, "HSE06": 4.6, "DD-PBE0": 4.6, "HISS": 4.9}, "range_in_decades": 0.5, "H's_rate_over_D's": 0.9}, "400 °C": {"prefactor_THz": 8.8, "log10_of_the_rate_per_second": {"r²SCAN": 6.9, "HSE06": 6.5, "DD-PBE0": 6.5, "HISS": 6.7}, "range_in_decades": 0.4, "H's_rate_over_D's": 0.9}}, "notes": ["In HISS there is little or no barrier back, so the end wouldn't last."]}], "notes": ["At the start, relaxing in HSE06 led to another structure, with a move of 0.6 Å, so that has no value."]}], "note_on_the_runs": "A run of rough relaxations has up to four, with the time of all and the steps of the longest.", "run_times": ["rough r²SCAN relaxations of a search, in our DFT code, 16 runs (169 atoms): 149 to 799 s each on 8 vCPUs (AMD EPYC).", "rough r²SCAN bands, with their saddles and descents, in our DFT code, 56 runs (169 atoms): 177 to 2,204 s each on 8 vCPUs (AMD EPYC, Intel Xeon).", "r²SCAN saddle search and single point, in our DFT code, 6 runs (169 atoms): 364 to 592 s each on 8 vCPUs (AMD EPYC).", "single points in HSE06, DD-PBE0, HISS, with the search for lower states, in our DFT code, 10 runs (169 atoms): 43 to 63 s each on one H200.", "HSE06 saddle search and single point, in our DFT code, 5 runs (169 atoms): 30 to 65 s each on one H200.", "r²SCAN relaxation and single point, in our DFT code, 5 runs (169 atoms): 185 to 339 s each on 8 vCPUs (AMD EPYC).", "HSE06 relaxation and single point, in our DFT code, 5 runs (169 atoms): 23 to 27 s each on one H200.", "the whole cell's rough r²SCAN force constants, by finite differences, in our DFT code, 7 runs (169 atoms): 167 to 222 s each on one H200.", "the whole cell's rough r²SCAN force constants, by finite differences, in our DFT code (169 atoms): 197 s on one H100.", "single points in r²SCAN, HSE06, DD-PBE0, HISS, with the search for lower states, in our DFT code, 2 runs (169 atoms): 43 to 58 s each on one H100."]}